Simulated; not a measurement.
{"formula": "Ti3MoZn2", "space_group": "P4/mmm", "property": "electric field gradients and quadrupole couplings", "method": {"name": "r²SCAN", "program": "dft", "known_error": "In our tests on 74 crystals, none a known magnet or with a U, 83 quadrupole couplings lay typically 10% from the measured ones, but small ones can be far off, and in four salts with nearly degenerate d orbitals Fe's Mössbauer splittings were mostly 1.6 to 3 times too large."}, "notes": ["The gradients are for atoms at rest. Vzz is the tensor's principal value of largest size. A coupling is the size of eQVzz/h, for the isotope's tabulated quadrupole moment Q (Stone, IAEA, INDC(NDS)-0833, 2021). A site's number counts its element's sites in the structure's order.", "The gradients are those of the magnetic state, whose order, uneven filling of the orbitals or slight distortion can give a site a gradient or an asymmetry that the structure's symmetry forbids. Where it makes a site's atoms differ, the largest is given. An NQR line leaves out the hyperfine field of that order, which would split it.", "The remaining notes are on the crystal's structure and ground state.", "r²SCAN can give a metal moments that are too large, or that the real one lacks, and can choose the wrong order."], "caution": "Some of these results are doubtful; see the notes after them.", "structure": {"cell": {"a": 3.194, "c": 9.179}, "sites": [["Ti", "1a", 0, 0, 0], ["Ti", "2g", 0, 0, 0.3404], ["Mo", "1d", 0.5, 0.5, 0.5], ["Zn", "2h", 0.5, 0.5, 0.1704]], "relaxed_in": "r²SCAN", "starting_structure": "a calculated one from the Alexandria database"}, "values": {"sites": {"Ti1": {"Vzz_1e21_V_per_m2": 0.51, "asymmetry": 0.62, "isotope": "49Ti", "quadrupole_coupling_size_MHz": 3.06, "highest_NQR_line_MHz": 0.63}, "Ti2": {"Vzz_1e21_V_per_m2": 0.54, "asymmetry": 0.42, "isotope": "49Ti", "quadrupole_coupling_size_MHz": 3.2, "highest_NQR_line_MHz": 0.672}, "Mo": {"Vzz_1e21_V_per_m2": 8.53, "asymmetry": 0.01, "isotope": "95Mo", "quadrupole_coupling_size_MHz": 4.54, "highest_NQR_line_MHz": 1.36}, "Zn": {"Vzz_1e21_V_per_m2": -1.21, "asymmetry": 0.6, "Vzz_axis": "along c (towards a neighbouring Mo)", "isotope": "67Zn", "quadrupole_coupling_size_MHz": 3.57, "highest_NQR_line_MHz": 1.01}}}, "ground_state": {"method": "r²SCAN", "program": "dft", "energy_above_hull_meV_per_atom": 12, "magnetic_order": "antiferromagnetic"}, "notes_on_the_results": {"notes": ["At Ti1, Ti2 and Mo, a coarser mesh of k-points may change the gradient by up to a quarter, or by 0.04 × 10²¹ V/m² where it is small.", "The remaining notes are on the crystal's structure and ground state.", "Another structure of this formula, one built by analogy with a form of Hf₃MoZn₂, in space group Cmmm, lies 10 meV per atom below the crystal.", "In its magnetic order, a distortion strains the crystal by up to 0.6%, which is averaged out in the structure that is given."]}, "run_times": {"this_property": ["r²SCAN single point with electric field gradients, 2 runs (12 atoms, spin-polarised): 28 s (480 k-points) and 60 s (1,020 k-points) on 16 vCPUs (AMD EPYC)."]}}